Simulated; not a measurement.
{"film": "amorphous InGaZnO₄ of low density (5.24 g/cm³)", "defect": "one H in an oxygen vacancy", "method": "Plane-wave PAW DFT in VASP 6.6.1, with the potentials In_d, Ga_d_GW, Zn, O and H, at 450 eV, in a periodic amorphous cell of about 72 metal atoms, made self-consistent at the one k-point (¼, ¼, ¼). Each run begins with a rough one in PBEsol, which in a charged cell gives a BRMIX warning, as it starts from neutral atoms. Every run is a single point at a structure that r²SCAN relaxed in our DFT code, in a cell that a learned potential had quenched. A defect's structure is a minimum from a search about one site. It needn't be the lowest there, nor its charge the stable one. The cell has one defect for about 100 O, and a uniform background cancels any charge. Its O are matched to the perfect film's by the least movement, which also names any vacant site, and a distance from the defect is from the nearest of that site and its H. r²SCAN and LAK are meta-GGAs, and HSE06 is a screened hybrid. A shift is a core electron's binding energy, as XPS sees it, less its element's mean in the perfect cell. An initial-state shift has no hole, and is that of the depth of r²SCAN's 1s level, for the metals too. A shift with the hole comes from the cost in total energy of taking an electron from one atom's O 1s, In 3d, Ga 2p or Zn 2p shell and out of the cell, while the valence electrons relax, without spin, and the atoms and the other core electrons are held. That cost less the 1s level's depth is set against its mean over eight O, or two atoms of that metal, drawn at random from the perfect cell, and the difference is added to the initial-state shift. A defect's cell is aligned with the perfect one on the levels of the half of the atoms that lie furthest from the defect. The atoms described are any hydroxyl's O, the nearest metal to any H on metal and, where electrons are trapped, the nearby metal or pair of metals whose spheres gain most s electrons in r²SCAN. Beside an H, those must also match the metals that hold the electrons in our DFT code. If that leaves no O or no metal, the most changed one is added, which is that within 4 Å whose 1s level the defect moves most, up or down. In, Ga and Zn count as bonded to O within 2.65, 2.35 and 2.5 Å, and to H within 2.45, 2.2 and 2.25, and H to O within 1.3.", "film's_making": "The film is modelled by 8 cubic, periodic and stoichiometric cells of 168 atoms, with no surface and no hydrogen of their own. A learned potential cooled each from a melt, at 10 K/ps from 1,900 to 700 K, in a swollen box that it then released, which left it less dense, with wider voids. r²SCAN relaxed the cells to zero pressure, though a cube keeps a shear stress of about 1 GPa, and aged them: it put a vacancy (neutral, and +2) or a proton at each O, or a hydride beside each metal atom, relaxed, undid that and relaxed again, and kept any form that was over 0.04 eV lower with no O–O or metal–metal bond. A wider search can still find lower ones. A sputtered or ALD film isn't made so, and its structure may differ.", "known_errors": "An initial-state shift can have the wrong sign beside a defect: in our first 450 or so defects, r²SCAN's hole added 0.4 to 1.0 eV at a hydroxyl, and took 0.3 to 1.0 eV from a metal with trapped electrons, 0.2 ± 0.1 from a hydride's metal and 0.1 ± 0.2 from an O beside a vacancy. Beside a charged defect that was alone, with no free carriers, the shifts would be roughly 0.2 eV higher for each positive charge and lower for each negative one, which can be 100% of them, and that isn't added. The few drawn atoms leave the zero of the shifts with a hole unsure by about 0.04 eV, or 8% of a shift of 0.5 eV. In five defects' cells, a cutoff of 600 eV or four k-points moved r²SCAN's shifts by at most 0.01 eV, or 2% of their mean size. Between gases, such shifts were within about 5% of those of PySCF with all electrons, though each metal had only two or three gases. No larger cell was tried, and no second code has repeated a film.", "lab_check": "Against hydroxyls' measured O 1s shifts in eight crystalline hydroxides and oxyhydroxides, r²SCAN's were 14% (0.16 eV) off on average, mostly too small, which passes our bar of 25%. LAK's and HSE06's were 12% off. In amorphous InGaZnO₄, ZnGa₂O₄ and ZnAl₂O₄, seven separations of O 1s from a metal's line, less the same in that metal's own oxide, were 92% (0.23 eV) off in r²SCAN, which misses that bar, though the sources themselves scatter by 0.1 to 0.3 eV. The shifts of metal–metal bonds in GaSe and InSe had the right sign and were 33% too small, but are too few for a test. No shift at a vacancy or a hydride was checked.", "series": "XPS shifts: single H atoms in oxygen vacancies in amorphous InGaZnO₄ of low density (5.24 g/cm³)", "cell": {"name": "cell 3, site 144", "atoms_with_no_defect": "In24 Ga24 Zn24 O96", "side_Å": 13.47, "film's_density_g/cm³": 5.24}, "charge": "+1", "hydrogen_is": "H on metal", "metals_about_the_vacant_site_in_the_perfect_film": "In2Zn2", "atoms_within_4_Å_of_the_defect_or_described_below,_by_their_numbers_in_this_cell,_xyz_in_Å": "the vacant site: 0.15 0.55 -0.43; H 167: 0.00 0.00 0.00; Zn 54: -1.49 0.15 -0.70; In 20: 0.40 -0.02 1.79; O 162: 1.58 1.73 -1.44; Zn 59: 0.70 2.92 -0.29; O 85: -1.47 0.58 -2.52; In 19: 0.42 1.34 -3.13; O 96: 0.29 2.46 1.68; O 147: 1.79 -1.58 1.74; O 119: -2.71 1.39 0.20; O 128: -2.76 -1.34 -0.06; O 114: -1.24 -0.84 2.75; O 131: -1.18 3.63 -0.70; O 164: 1.99 0.78 2.92; Zn 65: -2.48 -1.99 1.84; O 103: 3.06 -0.25 -2.90", "about_this_form": ["The film doesn't go back once this defect is undone, so its changes include a lasting rearrangement."], "atoms": [{"line": "O 1s of atom 147", "is": "the most changed O within 4 Å", "neighbours_(and_how_many_O_each_metal_has)": "Ga at 1.86 Å (4 O), Ga at 1.92 Å (5 O), In at 2.09 Å (4 O)", "from_the_defect_Å": 2.96, "in_the_perfect_film": "Ga at 2.02 Å (5 O), Ga at 2.08 Å (4 O), In at 2.14 Å (4 O), In at 2.24 Å (5 O)", "moved_from_there_Å": 0.74, "initial-state_shift_in_r²SCAN_eV": -0.39, "of_which_the_change_from_the_perfect_film_eV": -1.51, "shift_with_the_hole_eV": {"r²SCAN": -0.27, "LAK": -0.26, "HSE06": -0.26}}, {"line": "Zn 2p of atom 54", "is": "the nearest metal to an H on metal", "neighbours": "O at 1.87, 1.96 and 2.06 Å; H at 1.65 Å; nearest metal Ga at 2.76 Å", "from_the_defect_Å": 1.65, "in_the_perfect_film": "O at 1.87, 1.95 and 1.96 Å; nearest metal Ga at 3.10 Å", "moved_from_there_Å": 1.0, "initial-state_shift_in_r²SCAN_eV": 0.75, "of_which_the_change_from_the_perfect_film_eV": -0.05, "shift_with_the_hole_eV": {"r²SCAN": 0.46, "LAK": 0.43, "HSE06": 0.45}}], "other_atoms_within_4_Å": {"columns": "the atom (and its neighbours), its distance from the defect in Å, its initial-state shift in r²SCAN, and the change in that from the perfect film, in eV", "rows": ["In 20 (4 O and 1 H, was 5 O) 1.83 0.68 -0.43", "O 162 (In2Zn, was In3Zn) 2.11 -0.07 -0.59", "Zn 59 (4 O, was 5 O) 2.44 0.04 -0.39", "O 85 (InGaZn, was GaZn2) 2.64 -0.17 -0.05", "In 19 (5 O, was 4 O) 2.82 0.20 -0.92", "O 96 (In2GaZn) 2.86 0.84 -0.31", "O 119 (Ga2Zn) 3.05 0.12 -0.10", "O 128 (GaZn3, was GaZn2) 3.07 0.70 0.51", "O 114 (InZn3) 3.14 0.54 -0.25", "O 131 (InGa2Zn) 3.37 0.08 0.11", "O 164 (InGa2, was InGa2Zn) 3.62 0.18 -0.58", "Zn 65 (4 O) 3.67 0.67 0.00", "O 103 (InGaZn) 3.90 -0.39 -1.02"]}, "initial-state_shifts_in_r²SCAN_of_the_cell's_95_O": {"mean_change_from_the_perfect_film_of_the_10_within_4_Å_eV": -0.38, "greatest_eV": {"here": 0.91, "at_the_same_sites_in_the_perfect_film": 1.15}, "number_over_+0.8_eV": {"here": 2, "at_the_same_sites_in_the_perfect_film": 3}}, "rough_addition_to_the_shifts_beside_the_defect_if_it_were_alone,_with_no_background_or_free_carriers,_as_a_point_charge_in_the_film's_calculated_static_permittivity_eV": 0.25, "mean_seconds_for_one_hole_on_16_vCPUs,_with_the_last_two_starting_from_r²SCAN's_orbitals": {"the start in PBEsol": 323, "r²SCAN": 590, "LAK": 622, "HSE06": 3271}, "run_times": ["r²SCAN ground state, with core levels and field gradients, in VASP, 2 runs (168 atoms): 925 to 2,339 s each on 16 vCPUs (Intel Xeon).", "single points with a core hole in r²SCAN, then LAK, then HSE06, in VASP, 2 runs (168 atoms): 4,368 to 5,247 s each on 16 vCPUs (AMD EPYC, Intel Xeon).", "LAK ground state, with core levels and field gradients, in VASP (168 atoms): 723 s on 16 vCPUs (AMD EPYC).", "HSE06 ground state, with core levels and field gradients, in VASP (168 atoms): 3,400 s on 16 vCPUs (Intel Xeon)."]}